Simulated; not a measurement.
{"step": "cyclo[CCH(O)CH2CH2CCHCH2CH2]* + O* → cyclo[CCH(O)CH2CH2CCHCHCH2]* + OH*", "face": "Rh(100)", "about": "Part of a network of reactions for the thermal atomic layer deposition of Rh on itself. The slab was cut from the crystal at rev-vdW-DF2's lattice (a = 3.811 Å), and is 7.6 Å thick, with its lowest 60% of atoms held. In rev-vdW-DF2 its surface energy is 14% above that of the lowest face that was tried, (111). In rev-vdW-DF2's tests of this slab with Cl, CO and an adatom, a finer k-mesh than the energies' moved an energy of adsorption by up to 0.01 eV (0.6%), a wider cell (where the site was the same) by 0.007 eV (0.4%), and more held layers by 0.02 eV (1.1%), where the percentages are of those energies' mean size.", "method": "Plane-wave PAW DFT in our DFT code. rev-vdW-DF2 made the structures and vibrations, from starts that learned potentials proposed, and r²SCAN+rVV10, optB88-vdW and RPBE are single points on those structures. optB88-vdW is close kin to rev-vdW-DF2, so their agreement shows little, and RPBE has no dispersion, so it binds large fragments too weakly. A star marks what is adsorbed. Each fragment is alone in its cell on a clean face, where a film that grows is crowded and rough. Energies are electronic, with no zero-point energy unless they say so. The slab is Rh125, with its lowest 75 atoms held, in a cell of 1.82 nm² by 25 Å, with a dipole correction. Its k-mesh is 2×2 shifted for structures and 3×3 shifted for energies, which are extrapolated from a Gaussian smearing of 0.2 eV. Each energy had a search for lower electronic states. rev-vdW-DF2's also tested for a magnet, and the other methods have spin only where it found one. Wavenumbers are with the slab held still, so by the reduced mass the stretch of a bond to one of its atoms is too low, by up to about half where that atom is much the lighter. Reactants and products are each at their lowest found, and apart, from runs that aren't among those timed here. Atoms count as bonded within 1.22 times the sum of their covalent radii plus 0.1 Å, and hollows of different stacking aren't told apart.", "search": "The learned potential PET-MAD began 18 scans and 40 guesses with the bonds half made, and refined the lowest, which it also tried at 24 other places. Another learned potential climbed from 32 copies of the lowest tops. DFT tried 2 of the lowest paths, and a lower one may exist. Moves between sites and conformers are taken to be faster than the step. One calculator jumped between all these structures, which is the likely cause of any warning on its trajectory's energy.", "known_errors": ["Against 15 barriers of small molecules on Ru, Rh, Ir and NiAl, derived from measurements (three are those of functionals that match molecular beams, one of them RPBE), the mean absolute error was 0.41 eV (46% of the mean size) in rev-vdW-DF2, 0.50 (55%) in r²SCAN+rVV10, 0.35 (39%) in optB88-vdW and 0.16 (18%) in RPBE. On average rev-vdW-DF2 put the 7 from the gas 0.56 eV (77%) too low, the 5 splittings on the surface 0.29 eV (31%) too low and the 3 recombinations 0.28 eV (22%) too high. In rev-vdW-DF2, 29 differences between them of over 0.2 eV (0.87 on average) were 58% off, and 86% had the right sign. So rev-vdW-DF2 missed our pass mark (0.2 eV and 25%, with differences under 50% off and 85% right in sign). RPBE met it. Trends between faces are barely tested. No measured case had a halogen, a precursor or a large ligand, or was on Mo or a silicide.", "A random 162 steps were searched again on PET-MAD alone, about three times as hard and from another seed. In rev-vdW-DF2 its top was over 0.1 eV lower (about 14% of a typical barrier) in 24, and that much higher in 11. Only 10 of the lower ones were converged saddles that lead to the products, and those were at most 0.5 eV lower.", "As a test of the program alone, VASP made r²SCAN+rVV10 single points on the same structures for 1099 steps of smaller fragments without spin. Its barriers differed from our DFT code's by a mean 0.004 eV (0.6% of their mean size), and by at most 0.03."], "outcome": "The top is a saddle that was converged on DFT's forces, with a negative curvature along its mode. DFT relaxations from its two sides gave the structures before and after it. Those could stop at 0.05 eV/Å, so either may be a shelf and no true minimum.", "top_above_the_reactants_eV": {"r²SCAN+rVV10": 1.55, "optB88-vdW": 1.4}, "reaction_energy_eV": {"rev-vdW-DF2": -0.58, "r²SCAN+rVV10": -0.61, "optB88-vdW": -0.55, "RPBE": -0.61, "range": "0.06 eV, 10% of their mean size (0.06 eV without RPBE)", "signs": "agree"}, "rates": {"about": "By transition-state theory, at kT/h over the highest in free energy of the top and the two sides, with no tunnelling, diffusion or count of equivalent paths. Where two fragments meet, a constant is per site, and is to be multiplied by both coverages. The adsorbate's atoms vibrate harmonically on a rigid slab, with imaginary modes and those under 50 cm⁻¹ raised to that, which understates the entropy of what is loosely bound.", "°C": [200, 300, 400], "forward": {"rev-vdW-DF2_zero_point_change_to_the_top_eV": -0.13, "rev-vdW-DF2_prefactor_over_the_top_at_300_°C_per_s": "7.2e+12", "log10_rate_constant_per_s": {"rev-vdW-DF2": [-0.9, 1.5, 3.2], "r²SCAN+rVV10": [-2.2, 0.4, 2.3], "optB88-vdW": [-0.7, 1.7, 3.4], "RPBE": [-0.9, 1.6, 3.3], "range": [1.5, 1.3, 1.1], "range_without_RPBE": [1.5, 1.3, 1.1]}}, "backward": {"rev-vdW-DF2_zero_point_change_to_the_top_eV": -0.14, "rev-vdW-DF2_prefactor_over_the_top_at_300_°C_per_s": "7.8e+12", "log10_rate_constant_per_s": {"rev-vdW-DF2": [-6.9, -3.4, -1.0], "r²SCAN+rVV10": [-8.5, -4.7, -2.1], "optB88-vdW": [-6.4, -3.0, -0.6], "RPBE": [-7.2, -3.6, -1.2], "range": [2.1, 1.7, 1.5], "range_without_RPBE": [2.1, 1.7, 1.5]}}}, "in_rev-vdW-DF2": {"apart": {"cyclo[CCH(O)CH2CH2CCHCH2CH2]*": "O to 2 Rh; C to 2 Rh (×2); C to 1 Rh", "O*": "O to 4 Rh", "OH*": "O to 2 Rh", "cyclo[CCH(O)CH2CH2CCHCHCH2]*": "O to 2 Rh; C to 2 Rh (×2); C to 1 Rh (×2)"}, "along_the_path": {"before": {"eV_against_the_top_on_the_structures_mesh": -1.3, "parting_C8–H10_Å": 1.1, "forming_H10–O20_Å": 3.12, "bonded": "O to 2 Rh; C to 2 Rh (×2); C to 1 Rh; O to 3 Rh"}, "top": {"eV_against_the_top_on_the_structures_mesh": 0.0, "parting_C8–H10_Å": 1.31, "forming_H10–O20_Å": 1.38, "bonded": "O to 2 Rh; C to 2 Rh (×2); O to 3 Rh"}, "after": {"eV_against_the_top_on_the_structures_mesh": -2.11, "parting_C8–H10_Å": 4.29, "forming_H10–O20_Å": 0.98, "bonded": "O to 2 Rh (×2); C to 2 Rh (×2); C to 1 Rh (×2)"}}, "at_the_top": {"bonds_to_the_slab_Å": {"O1–Rh(s)": [2.07, 2.09], "C4–Rh(s)": [2.03, 2.08], "C13–Rh(s)": [2.05, 2.08], "O20–Rh(s)": [2.04, 2.18, 2.27]}, "own_bonds_Å": {"O1–C2": 1.43, "C2–C4": 1.53, "C4–C5": 1.53, "C5–C8": 1.56, "C8–H10": 1.31, "C11–C13": 1.44, "C13–C14": 1.53, "C2–C17": 1.54, "C14–C17": 1.54}, "bader_charge_e": -1.27, "bader_charges_e": {"O1": -0.94, "C2": 0.48, "C4": -0.2, "C5": 0.02, "C8": -0.13, "C11": -0.04, "C13": -0.19, "C14": 0.03, "C17": 0.04, "O20": -0.87}, "work_function_eV": {"clean": 5.37, "with_it": 4.59}, "d_band_centre_of_the_bonded_atoms_when_clean_eV": -1.69, "largest_move_of_a_slab_atom_Å": 0.15, "wavenumbers_cm-1": "1256i 94 146 160 201 210 230 248 285 306 312 341 385 411 415 471 487 507 526 623 665 698 755 776 814 830 854 882 898 927 967 990 1002 1031 1068 1115 1142 1169 1178 1199 1217 1228 1243 1265 1270 1300 1326 1368 1378 1409 1422 2662 2776 2856 2884 2915 2947 2966 2988 3004", "structure_Å": "O1 0.00 0.00 1.60; C2 -0.11 1.15 2.45; H3 0.77 1.12 3.12; C4 -0.10 2.48 1.70; C5 -0.24 3.72 2.60; H6 0.22 3.50 3.59; H7 0.37 4.54 2.18; C8 -1.67 4.25 2.88; H9 -1.77 4.75 3.86; H10 -1.98 5.32 2.18; C11 -2.80 3.47 2.55; H12 -3.76 3.71 3.04; C13 -2.77 2.30 1.70; C14 -2.70 1.04 2.55; H15 -2.83 0.12 1.92; H16 -3.54 1.02 3.28; C17 -1.37 0.95 3.33; H18 -1.36 1.71 4.12; H19 -1.29 -0.03 3.81; O20 -2.44 6.20 1.24; Rh(s) 1.40 -0.20 0.09; Rh(s) -1.37 -0.25 0.03; Rh(s) 1.25 2.52 0.11; Rh(s) -1.41 2.47 0.14; Rh(s) -4.04 2.46 0.09; Rh(s) -4.00 5.22 0.08; Rh(s) -1.32 5.16 -0.10; Rh(s) -1.39 7.83 0.06"}}, "notes": ["Whatever has over nine atoms other than H is in a wider cell than the rest. Each energy is taken against its own cell's clean slab."], "run_times": ["a search for a fragment's poses with the learned potential PET-MAD (144 atoms): 1,458 s on 16 vCPUs (Intel Xeon).", "a search for a step's saddles with the learned potential PET-MAD (145 atoms): 3,921 s on 16 vCPUs (AMD EPYC).", "rev-vdW-DF2 search for a saddle and its ends in our DFT code, with the learned potential PET-MAD choosing the steps, 2 runs (145 atoms): 2,104 to 9,600 s each on 16 vCPUs (AMD EPYC, Intel Xeon).", "rev-vdW-DF2 relaxation of a slab in our DFT code (125 atoms): 209 s on 16 vCPUs (Intel Xeon).", "a run of our DFT code that needed more memory, 2 runs (125 to 145 atoms): 912 to 1,334 s each on 16 vCPUs (Intel Xeon).", "rev-vdW-DF2 single point on a slab in our DFT code, with a search for lower electronic states, 2 runs (125 to 145 atoms): 768 to 1,073 s each on 32 vCPUs (Intel Xeon).", "r²SCAN+rVV10 single point on a slab in our DFT code, with a search for lower electronic states, 2 runs (125 to 145 atoms): 561 to 921 s each on 16 vCPUs (Intel Xeon).", "optB88-vdW single point on a slab in our DFT code, with a search for lower electronic states, 2 runs (125 to 145 atoms): 151 to 535 s each on 16 vCPUs (AMD EPYC, Intel Xeon).", "RPBE single point on a slab in our DFT code, with a search for lower electronic states, 2 runs (125 to 145 atoms): 142 to 285 s each on 16 vCPUs (AMD EPYC, Intel Xeon).", "rev-vdW-DF2 single point on a slab in our DFT code, with a search for lower electronic states (125 atoms): 210 s on 16 vCPUs (Intel Xeon).", "searches for saddles and their ends with a learned potential, and not DFT (145 atoms): 25 s on one shared H100.", "rev-vdW-DF2 relaxation of a held top in our DFT code, with the learned potential PET-MAD choosing the steps (145 atoms): 421 s on 16 vCPUs (Intel Xeon).", "rev-vdW-DF2 force constants of an adsorbate by finite differences in our DFT code, 4 runs (145 atoms): 1,144 to 2,609 s each on 16 vCPUs (AMD EPYC, Intel Xeon)."]}